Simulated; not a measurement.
{"conductor": "RuAl (CsCl type)", "boundary": "Σ3 (11-1)/(-1-15)[1-10] asymmetric tilt boundary", "disorientation_deg": 60.0, "series": ["The resistance of grain boundaries in RuAl (CsCl type): the misorientation of the (111) twin, on other planes through [1-10]", "The resistance of the Σ3 (11-1)/(-1-15)[1-10] asymmetric tilt boundary in cubic conductors"], "method": "Landauer transmission at zero bias between two semi-infinite perfect crystals, from plane-wave PAW DFT in our DFT code, in r²SCAN, PBEsol and LAK (the meta-GGA of Lebeda, Aschebrock and Kümmel), all on one structure. The junction's potential comes from a slab of 168 atoms, with about 15 Å or more of each crystal, k-points that span 38 Å or more, a Gaussian smearing of 0.1 eV and no search for lower electronic states. The program then solved that slab again with Fermi–Dirac occupations at 300 K, on k-points that it chose for an error of 1% in the resistance (210 inequivalent ones in r²SCAN, where the table of runs counts the first run's). Each crystal's potential comes from a bulk run of its own. The plane waves fade out smoothly around 450 eV in r²SCAN, 360 eV in PBEsol and 570 eV in LAK. The conductance per area, G, is averaged over the electrons' energies at 300 K, with the atoms at rest, and is summed over 319 inequivalent k-points in r²SCAN, which the program refined. With G₁ and G₂ the perfect crystals' ballistic conductances, the specific resistance is 1/G − (1/G₁ + 1/G₂)/2, a formula that takes the arriving electrons' directions to be randomised. 1 fΩ m² is 10⁻¹⁵ Ω m².", "structure_found_by": "The clean boundary is flat, ordered and at 0 K. 1,293 trials on interatomic potentials, ranked by the learned potential PET-MAD, proposed its forms, at the crystal's own composition. r²SCAN relaxed the best in a periodic bicrystal, whose boundaries are about 13 Å apart, and this is the lowest that ended soundly, or the simplest that ties with it. It was then set between two perfect crystals at r²SCAN's lattice, which were held at the offset of that bicrystal's grains, and r²SCAN relaxed the 19 Å between them again, in a slab with about 7 Å or more of each.", "tests": "On 15 ordered grain boundaries in 11 conductors, 25 Å of each crystal in the slab changed the resistance by at most 0.5%. Relaxing a region about 10 Å thicker around each of those boundaries changed its resistance by at most 2%. As a second code, SIESTA with TBtrans repeated 200 of our smaller ordered boundaries in PBEsol, on the same structures and by the same formula. Of those, 95 had a guest, and 183 were drawn at random. It gave no result on 2 more. Our DFT code's whole resistance differed from SIESTA's by a median 1.3%, and by at most 20%.", "lab_check": "We found no usable measurement of the resistance of a boundary or fault in such a compound. On elemental metals' clean boundaries this method missed its lab check, as in earlier studies, since real polycrystals resisted up to several times as much.", "results": {"r²SCAN": {"specific_resistance_fOhm_m2": 1.11, "conductance_per_fOhm_m2": 0.5399, "perfect_crystal's_ballistic_conductance_per_fOhm_m2": {"lower grain": 1.39, "upper grain": 1.3}, "percent_of_channels_reflected": {"lower grain": 61.1, "upper grain": 58.4}, "percent_that_must_reflect_for_want_of_a_channel_at_the_same_wavevector_of_this_cell": {"lower grain": 12.0, "upper grain": 6.0}, "program's_estimate_of_the_k_sum's_error_in_the_conductance_percent": 0.8}, "PBEsol": {"specific_resistance_fOhm_m2": 1.06, "conductance_per_fOhm_m2": 0.5557, "perfect_crystal's_ballistic_conductance_per_fOhm_m2": {"lower grain": 1.39, "upper grain": 1.3}, "percent_of_channels_reflected": {"lower grain": 59.9, "upper grain": 57.4}, "percent_that_must_reflect_for_want_of_a_channel_at_the_same_wavevector_of_this_cell": {"lower grain": 12.0, "upper grain": 6.0}, "program's_estimate_of_the_k_sum's_error_in_the_conductance_percent": 0.8}, "LAK": {"specific_resistance_fOhm_m2": 1.17, "conductance_per_fOhm_m2": 0.5221, "perfect_crystal's_ballistic_conductance_per_fOhm_m2": {"lower grain": 1.39, "upper grain": 1.29}, "percent_of_channels_reflected": {"lower grain": 62.4, "upper grain": 59.6}, "percent_that_must_reflect_for_want_of_a_channel_at_the_same_wavevector_of_this_cell": {"lower grain": 12.0, "upper grain": 6.0}, "program's_estimate_of_the_k_sum's_error_in_the_conductance_percent": 0.7}}, "range_across_methods_as_percent_of_their_mean": 10.1, "resistivity_that_one_such_boundary_across_a_line_every_10_nm_would_add_uOhm_cm": {"r²SCAN": 11.1, "PBEsol": 10.6, "LAK": 11.7}, "copper_calculated_likewise": {"boundary": "Σ5 (210)[001] symmetric tilt boundary", "specific_resistance_fOhm_m2": {"r²SCAN": 0.142, "PBEsol": 0.14, "LAK": 0.146}, "this_boundary's_over_that": {"r²SCAN": 7.8, "PBEsol": 7.6, "LAK": 8.0}}, "the_boundary": {"about": "In r²SCAN, for the clean boundary in the periodic bicrystal. A bond joins unlike atoms within 3.23 Å. An atom is disturbed if its neighbours lie, as a root mean square, over a tenth of the shortest bond from their places in either grain.", "lattice_constants_A": [2.983, 2.983, 2.983], "energy_J_m2": 1.034, "excess_volume_A3_per_A2": 0.23, "repeat's_area_A2": 46.2, "the_boundary's_plane_is": "no mirror or glide plane", "disturbed_atoms_per_nm2": 34.6, "net_bonds_missing_per_nm2": 13.0, "shortest_distances_A": {"bicrystal": {"Al–Al": 2.7, "Al–Ru": 2.47, "Ru–Ru": 2.31}, "bulk": {"Al–Al": 2.98, "Al–Ru": 2.58, "Ru–Ru": 2.98}}}, "its_electrons": {"method": "r²SCAN", "percent_reflected_at_0.15_eV_below_the_Fermi_level_at_it_and_0.15_eV_above": [59, 60, 62], "least_and_most_Bader_charge_e": {"between_the_crystals": {"Ru": [-2.38, -1.2], "Al": [1.95, 2.13]}, "in_the_lower_crystal": {"Ru": -2.12, "Al": 2.12}}}, "structure": {"repeat_in_the_plane_A": [[4.2186, 0.0, 0.0], [-2.1093, 10.9604, 0.0]], "lower_crystal": {"fills_the_heights_below_A": 2.742, "vectors_A": [[-2.1093, -3.6535, 0.0], [4.2186, 0.0, 0.0], [-2.1093, -1.2178, 1.7223]], "atoms_A": [["Ru", 1.055, 11.569, 4.895], ["Al", 1.055, 9.134, 5.756]]}, "atoms_between_A": [["Ru", 1.055, 1.827, 3.168], ["Ru", 1.055, 9.135, 3.169], ["Ru", -1.055, 5.483, 3.172], ["Al", -1.055, 10.351, 4.04], ["Al", 1.055, 6.701, 4.035], ["Al", 3.164, 3.048, 4.033], ["Ru", 3.164, 0.612, 4.886], ["Ru", -1.055, 7.917, 4.902], ["Ru", 1.055, 4.267, 4.894], ["Al", 1.055, 9.14, 5.75], ["Al", -1.055, 5.486, 5.764], ["Al", 1.055, 1.828, 5.756], ["Ru", 3.164, 3.052, 6.604], ["Ru", 1.055, 6.709, 6.613], ["Ru", -1.055, 10.349, 6.621], ["Al", 3.164, 0.621, 7.448], ["Al", 1.055, 4.267, 7.488], ["Al", -1.055, 7.92, 7.511], ["Ru", 1.055, 9.153, 8.333], ["Ru", -1.055, 5.491, 8.347], ["Ru", 1.055, 1.815, 8.35], ["Al", 3.164, 3.052, 9.154], ["Al", 1.055, 6.713, 9.179], ["Al", -1.055, 10.342, 9.222], ["Ru", 3.164, 0.606, 10.063], ["Ru", 1.055, 4.248, 10.087], ["Ru", -1.055, 7.929, 10.149], ["Al", 1.055, 9.139, 10.857], ["Al", -1.055, 5.551, 10.892], ["Al", 1.055, 1.805, 10.914], ["Ru", 3.164, 3.126, 11.796], ["Ru", 1.055, 6.701, 11.817], ["Ru", -1.055, 10.4, 11.932], ["Al", 1.055, 4.292, 12.599], ["Ru", 3.164, 0.973, 12.642], ["Al", -1.055, 7.844, 12.765], ["Al", 1.055, 9.57, 13.555], ["Ru", 3.164, 5.308, 13.618], ["Al", 1.055, 0.788, 14.121], ["Ru", 1.055, 7.211, 14.304], ["Al", 3.164, 2.882, 14.558], ["Ru", -1.055, 9.279, 14.868], ["Al", 1.055, 4.851, 15.243], ["Ru", 3.164, 0.423, 15.415], ["Al", -1.055, 6.878, 15.772], ["Ru", 1.055, 2.427, 16.049], ["Al", 1.055, 8.933, 16.333], ["Ru", 3.164, 4.441, 16.572], ["Al", -1.055, 10.935, 16.882], ["Ru", 1.055, 6.499, 17.196], ["Al", 3.164, 2.018, 17.476], ["Ru", -1.055, 8.512, 17.752], ["Al", 1.055, 4.062, 18.048], ["Ru", 1.055, 10.551, 18.332], ["Al", -1.055, 6.07, 18.609], ["Ru", 1.055, 1.612, 18.909], ["Al", 1.055, 8.119, 19.196], ["Ru", 3.164, 3.644, 19.477], ["Al", -1.055, 10.136, 19.762], ["Ru", 1.055, 5.676, 20.054], ["Al", 3.164, 1.208, 20.339], ["Ru", -1.055, 7.7, 20.626], ["Al", 1.055, 3.239, 20.913], ["Ru", 1.055, 9.73, 21.207], ["Al", 3.164, 5.264, 21.49]], "upper_crystal": {"fills_the_heights_above_A": 21.628, "vectors_A": [[-4.2186, 0.0, 0.0], [2.1093, -10.9604, 0.0], [-2.1093, 2.0297, 0.5741]], "atoms_A": [["Ru", 3.164, 8.513, 17.753], ["Al", 3.164, 6.077, 18.614]]}}, "run_times": ["r²SCAN relaxation between two leads, in our DFT code (113 atoms): 12 s on one H200.", "r²SCAN transmission in our DFT code (168 atoms): 419 s on one H200.", "PBEsol transmission in our DFT code (168 atoms): 278 s on one H200.", "LAK transmission in our DFT code (168 atoms): 736 s on one H200."]}